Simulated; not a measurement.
{"formula": "Pd5Ag4Zn", "space_group": "P4/mmm", "property": "relaxed structure and formation energy", "method": {"name": "r²SCAN", "program": "dft", "known_error": "On alloys and other crystals with few anions or none in our tests, it missed measured formation enthalpies by 0.05 eV per atom and volumes by 1.5% on average. Its competing phases and elements may have used any of our builds. Put on one zero, their energies agreed within 0.13 meV per atom in nine of ten, but about one magnetic run in fifty ended in another state."}, "notes": ["A learned potential took the relaxation's first steps, and DFT finished it. No distortion of lower symmetry was looked for, except any that an order of spins or orbitals brings, so the crystal may be unstable against one.", "The hull is built from a list of measured and predicted phases of these elements, in the same method. Most of those were relaxed by a learned potential and then loosely by DFT, which in a few left the potential's cell as it was.", "In our tests the cohesive energies of 22 transition metals missed by 0.4 eV per atom on average, and a compound carries its elements' errors in proportion.", "The states at the Fermi level are averaged over about 0.1 eV.", "A label such as Pd1 counts that element's sites, in the structure's order.", "The formation energy is relative to fcc Pd (ferromagnetic in r²SCAN, unlike the real metal; the moments lower that metal by about 10 meV per Pd atom), fcc Ag and hcp Zn.", "Our list of phases has no other structure of this formula, so none was compared."], "values": {"formation_energy_eV_per_atom": -0.186, "energy_above_hull_meV_per_atom": 13, "cohesive_energy_eV_per_atom": 3.53, "band_gap_eV": 0.0, "states_at_fermi_level_per_eV_per_atom": 0.33, "unenhanced_sommerfeld_coefficient_mJ_per_K2_per_mol_of_atoms": 0.77, "density_g_per_cm3": 10.94, "volume_Å3_per_atom": 15.62, "magnetic_order": "none", "dimensions_of_bonding": 3, "is_polar": false, "nearest_neighbours_Å": {"Pd–Zn": 2.58, "Pd–Ag": 2.81}, "neighbours": {"Pd1": "8 Ag at 2.82 Å and 4 Pd at 2.88 Å [cuboctahedron]", "Pd2": "8 Ag (4 at 2.81 and 4 at 2.82 Å) and 4 Pd at 2.88 Å [cuboctahedron]", "Pd3": "4 Zn at 2.58 Å, 4 Ag at 2.85 Å and 4 Pd at 2.88 Å", "Ag1": "8 Pd at 2.82 Å and 4 Ag at 2.88 Å [cuboctahedron]", "Ag2": "8 Pd (4 at 2.81 and 4 at 2.85 Å) and 4 Ag at 2.88 Å [cuboctahedron]", "Zn": "8 Pd at 2.58 Å and 4 Zn at 2.88 Å [distorted cuboctahedron]"}, "shortest_distances_of_other_pairs_Å": {"Ag–Zn": 3.59}, "lowest_mixture_of_other_formulas": [{"formula": "PdAg", "space_group": "R-3m", "share_of_atoms": 0.6, "formation_energy_eV_per_atom": -0.076, "structure_is_from": "the Materials Project"}, {"formula": "Pd2AgZn", "space_group": "P4/mmm", "share_of_atoms": 0.4, "formation_energy_eV_per_atom": -0.383, "structure_is_from": "OQMD"}], "energy_above_that_mixture_meV_per_atom": 13}, "structure": {"cell": {"a": 2.876, "c": 18.889}, "sites": [["Pd", "1a", 0, 0, 0], ["Pd", "2g", 0, 0, 0.2071], ["Pd", "2g", 0, 0, 0.4156], ["Ag", "2h", 0.5, 0.5, 0.1035], ["Ag", "2h", 0.5, 0.5, 0.3101], ["Zn", "1d", 0.5, 0.5, 0.5]], "relaxed_in": "r²SCAN", "before_relaxation": {"source": "a calculated one from the Alexandria database", "space_group": "P4/mmm", "cell": {"a": 2.878, "c": 19.43}, "sites": [["Pd", "1a", 0, 0, 0], ["Pd", "2g", 0, 0, 0.2071], ["Pd", "2g", 0, 0, 0.415], ["Ag", "2h", 0.5, 0.5, 0.1035], ["Ag", "2h", 0.5, 0.5, 0.3101], ["Zn", "1d", 0.5, 0.5, 0.5]]}}, "notes_on_the_results": {"notes": ["No lower state came from starting with parallel spins."]}, "run_times": {"relaxation_and_ground_state": ["The learned potential PET-MAD, first guess at the structure, which DFT may not use (10 atoms): 14 s on 4 vCPUs (AMD EPYC).", "r²SCAN single point, 5 runs (10 atoms): from 8 s (64 k-points, spin-polarised) to 21 s (576 k-points) on 4 vCPUs (AMD EPYC), summing to 71 s.", "r²SCAN relaxation (10 atoms, 242 k-points, 5 steps): 28 s on 4 vCPUs (AMD EPYC).", "r²SCAN single point with band energies (10 atoms, 392 k-points, bands at 155 k-points): 11 s on 16 vCPUs (AMD EPYC).", "Together these used 10 vCPU-minutes."]}}